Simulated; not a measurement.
{"formula": "Ag2CuCoF6", "space_group": "P2_1/c", "property": "magnetic ground state among collinear orders", "method": {"name": "r²SCAN+U (U = 2.3 eV on Co)", "program": "dft", "known_error": "On oxides and halides with a U in our tests, it told rightly whether a magnet has a net moment or is an antiferromagnet in 158 of 184, missed measured ordered moments by 0.3 μB on average, and gave an order to 10 of 11 that really have none. Its competing phases and elements may have used any of our builds. Put on one zero, their energies agreed within 0.13 meV per atom in nine of ten, but about one magnetic run in fifty ended in another state."}, "notes": ["The moments are spins alone, and a site's is that within a sphere whose radius is about 0.4 of its atom's shortest bond.", "A label such as F1 counts that element's sites, in the structure's order."], "caution": "Some of these results are doubtful; see the notes after them.", "values": {"magnetic_order": "ferrimagnetic", "kind_of_order_is_decided_in_this_method": true, "net_moment_μB_per_formula_unit": 2.0, "magnetisation_T": 0.19, "site_moments_μB": {"Cu": -0.75, "Co": 2.6, "F1": -0.03}, "list_of_orders": [{"order": "the ground state's order (spins opposed in all of the Co–Cu pairs at 3.83 Å, all at 4.03 Å and none of the Cu–Cu pairs at 5.69 Å)", "energy_meV_per_magnetic_atom": -41}, {"order": "spins opposed in all of the Co–Cu pairs at 3.83 Å, half at 4.03 Å and all of the Cu–Cu pairs at 5.69 Å", "energy_meV_per_magnetic_atom": -34}, {"order": "spins opposed in all of the Co–Cu pairs at 3.83 Å, half at 4.03 Å and none of the Cu–Cu pairs at 5.69 Å", "energy_meV_per_magnetic_atom": -34}, {"order": "parallel spins", "energy_meV_per_magnetic_atom": 0}]}, "structure": {"cell": {"a": 5.668, "b": 5.71, "c": 9.491, "beta": 126.08}, "sites": [["Ag", "4e", 0.2599, 0.036, 0.7512], ["Cu", "2a", 0, 0, 0], ["Co", "2d", 0.5, 0, 0.5], ["F", "4e", 0.1586, 0.0169, 0.2391], ["F", "4e", 0.2661, 0.7063, 0.0463], ["F", "4e", 0.3253, 0.2158, 0.0374]], "relaxed_in": "r²SCAN+U (U = 2.3 eV on Co)", "starting_structure": "a calculated one from the Alexandria database"}, "ground_state": {"method": "r²SCAN+U", "program": "dft", "energy_above_hull_meV_per_atom": 15}, "notes_on_the_results": {"notes": ["By their coarse meshes of k-points, the list's energies can be several meV off.", "Spins are opposed in all of the Co–Cu pairs at 3.84 Å and in all at 4.02 Å. The pairs that F bridges at over 140° are Co–F–Cu at 3.84 Å (153°) and 4.02 Å (154 to 157°), all opposed.", "This is the lowest state found from 15 collinear starts. The list's distances and energies, per Cu or Co atom, are from rougher runs with fewer k-points, on the structure relaxed from parallel spins. With the two compared states relaxed and with the full k-points, this state lies 43 meV per Cu or Co atom below parallel spins. The list leaves out further states, from −30 up.", "The electrons with a U may settle in several states, and this is the lowest that a search found in this cell.", "The crystal has moments on Cu, which has no U, and in our tests on such compounds the gap in r²SCAN+U was typically a third of HSE06's."]}}